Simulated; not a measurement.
{"formula": "CeNp2Zr3N6", "space_group": "C2/m", "property": "band gap", "method": {"name": "HSE06, without phonons or spin–orbit coupling", "program": "dft", "known_error": "In our tests HSE06 left no gap in two magnets that are measured to have one of about 1 eV or more."}, "notes": ["The calculation keeps the crystal's symmetry, so it could miss a gap that needs orbitals or charges to order, or atoms to pair.", "The remaining notes are on the crystal's structure and ground state.", "r²SCAN leaves the 4f electron of trivalent Ce at the Fermi level, which can make an insulator a metal. A partly filled 4f shell has several states in r²SCAN, and a calculation can end in one that is up to 0.1 eV per atom above the lowest.", "A partly filled 5f shell has several states in r²SCAN, and a calculation can end in one that is up to 0.1 eV per atom above the lowest, with another gap and another ranking of the magnetic orders. In our tests, r²SCAN's volumes for metals with moments on uranium, plutonium or americium ran from 6% too small to 15% too large.", "The ground state's moments on neptunium are the spins alone, without the orbital moments that spin–orbit coupling brings. The real moments on neptunium, and their order, may be quite different, and in many such metals they vanish.", "DFT can miss strong correlation in the 5f bands of neptunium, so the real states at the Fermi level may be quite different.", "r²SCAN can give a metal moments that are too large, or that the real one lacks, and can choose the wrong order."], "caution": "Some of these results are doubtful; see the notes after them.", "values": {"band_gap_eV": 0.0}, "structure": {"cell": {"a": 14.837, "b": 3.349, "c": 6.812, "beta": 105.34}, "sites": [["Ce", "2a", 0, 0, 0], ["Np", "4i", 0.3332, 0, 0.6667], ["Zr", "2c", 0, 0, 0.5], ["Zr", "4i", 0.3337, 0, 0.1671], ["N", "4i", 0.161, 0, 0.5957], ["N", "4i", 0.1736, 0, 0.0686], ["N", "4i", 0.4936, 0, 0.2672]], "relaxed_in": "r²SCAN", "starting_structure": "a calculated one from the Alexandria database"}, "ground_state": {"method": "r²SCAN", "program": "dft", "energy_above_hull_meV_per_atom": 0, "band_gap_eV": 0.0, "band_gap_with_spin_orbit_eV": 0.0, "magnetic_order": "antiferromagnetic"}, "notes_on_the_results": {"notes": ["The moments change markedly in HSE06: one on Ce is 0.80 μB, against 0.00 μB in r²SCAN.", "The remaining notes are on the crystal's structure and ground state.", "Spin–orbit coupling takes the ground state's density of states at the Fermi level from 0.41 to 0.54 per eV per atom."]}, "run_times": {"this_property": ["HSE06 single point with band energies (24 atoms, 54 k-points, bands at 14 k-points, spin-polarised): 60 min on 16 vCPUs (Intel Xeon).", "HSE06 single point with band energies (24 atoms, 54 k-points, bands at 14 k-points, spin-polarised): 40 min on 32 vCPUs (Intel Xeon).", "PBEsol+U single point, 3 runs (24 atoms, 10 k-points, spin-polarised): 47 to 62 s each on 4 vCPUs (Intel Xeon), summing to 2.6 min.", "PBEsol+U search for the lowest filling of the orbitals (24 atoms, 10 k-points, spin-polarised, light settings): 87 s on 4 vCPUs (Intel Xeon).", "HSE06 single point with band energies, with its SCF unconverged, 4 runs (24 atoms, 54 k-points, bands at 14 k-points, spin-polarised): 6.2 to 19 min each on 32 vCPUs (Intel Xeon), summing to 38 min.", "Together these used 58 vCPU-hours."]}}